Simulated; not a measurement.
{"formula": "Y8GeSi3Te4", "space_group": "R-3m", "property": "band gap", "method": {"name": "HSE06, without phonons or spin–orbit coupling, but for the values that name the coupling", "program": "dft", "known_error": "In our tests HSE06 closed several narrow gaps, of up to 0.3 eV, and an optical one of 0.75 eV. A zero can also be false where the real crystal has a lower symmetry."}, "notes": ["The calculation keeps the crystal's symmetry, so it could miss a gap that needs orbitals or charges to order, or atoms to pair."], "structure": {"cell": {"a": 8.439, "c": 21.252}, "sites": [["Y", "6c", 0, 0, 0.2604], ["Y", "18h", 0.1664, 0.8336, 0.5937], ["Ge", "3a", 0, 0, 0], ["Si", "9e", 0.5, 0, 0], ["Te", "3b", 0, 0, 0.5], ["Te", "9d", 0.5, 0, 0.5]], "relaxed_in": "r²SCAN+rVV10", "starting_structure": "a calculated one from the Alexandria database"}, "values": {"band_gap_eV": 0.0, "band_gap_with_spin_orbit_eV": 0.0}, "ground_state": {"method": "r²SCAN+rVV10", "program": "dft", "energy_above_hull_meV_per_atom": 13, "band_gap_eV": 0.0, "band_gap_with_spin_orbit_eV": 0.0, "magnetic_order": "none"}, "notes_on_the_results": {"notes": ["The valence and conduction bands overlap, by at least 0.22 eV.", "When HSE06 is made self-consistent with spin–orbit coupling, any gap is still under 0.05 eV."]}, "run_times": {"this_property": ["HSE06 single point with band energies (16 atoms, 50 k-points, bands at 8 k-points): 55 s on 16 vCPUs (AMD EPYC).", "HSE06+SOC single point with band energies (16 atoms, 50 k-points, bands at 3 k-points): 8.5 min on 16 vCPUs (AMD EPYC).", "Together these used 2.5 vCPU-hours."]}}